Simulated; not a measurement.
{"formula": "LiAgF4", "space_group": "C2/c", "property": "electric field gradients and quadrupole couplings", "method": {"name": "r²SCAN", "program": "dft", "known_error": "In our tests on 74 crystals, 83 quadrupole couplings of various elements lay typically 10% from the measured ones, and within 25% four times in five, though small ones can be far off."}, "notes": ["The gradients are for atoms at rest. Vzz is the tensor's principal value of largest size. A coupling is the size of eQVzz/h, for the isotope's tabulated quadrupole moment Q (Stone, IAEA, INDC(NDS)-0833, 2021). A site's number counts its element's sites in the structure's order.", "The remaining notes are on the crystal's structure and ground state.", "In our tests on oxides and fluorides of Cu or Ag that is beyond divalent, the gap in r²SCAN was typically 45 to 65% narrower than HSE06's, which may itself be too wide."], "caution": "Some of these results are doubtful; see the notes after them.", "values": {"sites": {"Li": {"Vzz_1e21_V_per_m2": -0.043, "asymmetry": 0.87, "Vzz_axis": "along a", "isotope": "7Li", "quadrupole_coupling_size_MHz": 0.041, "highest_NQR_line_MHz": 0.023}, "Ag": {"Vzz_1e21_V_per_m2": -22.7, "asymmetry": 0.15}, "F1": {"Vzz_1e21_V_per_m2": 20.5, "asymmetry": 0.13}, "F2": {"Vzz_1e21_V_per_m2": 21.7, "asymmetry": 0.13}}}, "structure": {"cell": {"a": 10.861, "b": 5.887, "c": 4.871, "beta": 112.76}, "sites": [["Li", "4e", 0, 0.1692, 0.25], ["Ag", "4c", 0.25, 0.25, 0], ["F", "8f", 0.1087, 0.1034, 0.6751], ["F", "8f", 0.1304, 0.3655, 0.1731]], "relaxed_in": "r²SCAN", "starting_structure": "a calculated one from the Materials Project"}, "ground_state": {"method": "r²SCAN", "program": "dft", "energy_above_hull_meV_per_atom": 0, "magnetic_order": "none"}, "notes_on_the_results": {"notes": ["Where the asymmetry is near 1, Vzz's sign and axis say little."]}, "run_times": {"this_property": ["r²SCAN single point with electric field gradients (12 atoms, 300 k-points): 21 s on 4 vCPUs (Intel Xeon)."]}}